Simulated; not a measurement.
{"material": "AlN with Gd on 33.3% of the cation sites, as a (0001) film at +2% biaxial strain", "series": ["AlN with 16 X on cation sites, in a cell of 48 formula units, as a film at +2% strain: the element X changes", "AlN with n Gd on cation sites, in a cell of 48 formula units, as a film at +2% strain: the number n changes", "AlN with 16 Gd on cation sites, in a cell of 48 formula units, as a film: the strain changes"], "method": "Plane-wave PAW DFT in our DFT code, with static nuclei, in a neutral periodic cell of 48 formula units, Al32Gd16N48. Structures were searched with the learned potential PET-MAD, which also proposed the steps, and relaxed on r²SCAN+rVV10's forces at the k-point (¼, ¼, ¼). Values in r²SCAN, PBEsol and LDA are each relaxed again in that functional, on its own lattice, and HSE06's are single points on the r²SCAN+rVV10 structures. Energies, gaps and charges are taken on four k-points that include Γ, after a search for lower electronic states, which also tries spin in the main method, and in the others if the gap is narrow. A gap is between the last filled and the first empty level there, a defect's included. The smooth cutoff is centred at 570 eV, or 510 eV in HSE06. The film is a bulk cell with no surfaces, whose plane is held at this strain from the same composition's stress-free wurtzite phase (positive is tensile). Its height is free. The cations are in one fixed quasi-random arrangement. The 4f shell of Gd is held in the core. Coordinations are Hoppe's effective ones, with their weighted bond lengths. The layered structure is the wurtzite's own cell, relaxed with each column's mean buckling held at zero, so it needn't be a minimum. Two cells' levels are lined up by the mean electrostatic potential at their N atoms. There is no vibrational, surface or interface energy.", "known_errors": ["The checks against measurements give mean differences, for r²SCAN+rVV10 unless another method is named. Our marks were set beforehand. A value's is in brackets, and changes between compositions or stresses have to be within 50% of their size, with 80% going the right way.", "The lattice constant a, against AlScN and GaScN films: 0.8% off on 13 values (mark 1%); the changes are 31% off; 9 of 9 go the right way. This met our marks.", "The ratio c/a, against AlScN, AlBN, GaScN and ZnMgO films: 0.9% off on 20 values (mark 1.5%); the changes are 33% off; 12 of 12 go the right way. This met our marks.", "The HSE06 gap, against AlScN, AlBN, AlYN and ZnMgO films: 12% off on 13 values (mark 10%); the changes are 39% off; 7 of 8 go the right way. This missed our marks.", "The dopant's share past which rock salt is lower than wurtzite, against where it first appears in films: 33% off on 4 values (mark 25%). This missed our marks. It's 49% against 35 to 40% in AlScN, 37% against 58% in ZnMgO, and 19% against 30% in AlCrN.", "Other dopants weren't checked, nor the effects of vacancies or strain.", "VASP's r²SCAN+rVV10 differs by 1% on 7 energies (of 339 meV per formula unit on average).", "In undoped crystals, on 33 energies (of 350 meV per formula unit on average), the differences from the RPA are 3% for r²SCAN+rVV10, 5% for r²SCAN, 9% for PBEsol, 6% for LDA and 4% for HSE06.", "A doped cell's stress-free phases are searched twice, the second time harder. So a lower form may remain.", "Another quasi-random arrangement of the dopants changed 36 energies between phases by 5% on average, and 27 meV per formula unit at most."], "energy_over_the_wurtzite_phase_meV_per_formula_unit": {"layered hexagonal (held flat)": {"r²SCAN+rVV10": 281.1, "r²SCAN": 280.5, "PBEsol": 245.3, "LDA": 253.2, "HSE06": 279.2, "methods_agree_on_the_sign": "yes"}}, "lowest_of_these": {"r²SCAN+rVV10": "wurtzite", "r²SCAN": "wurtzite", "PBEsol": "wurtzite", "LDA": "wurtzite", "HSE06": "wurtzite"}, "changes": {"from": "AlN with Gd on 33.3% of the cation sites, as a (0001) film at 0% biaxial strain", "the layered hexagonal (held flat) phase's energy over the wurtzite phase's, in meV per formula unit": {"r²SCAN+rVV10": -94.8, "r²SCAN": -89.6, "PBEsol": -97.4, "LDA": -103.0, "HSE06": -90.7, "methods_agree_on_the_sign": "yes"}, "the wurtzite phase's gap, in eV": {"r²SCAN+rVV10": -0.18, "r²SCAN": -0.18, "PBEsol": -0.14, "LDA": -0.2, "HSE06": -0.16, "methods_agree_on_the_sign": "yes"}, "the wurtzite phase's last filled and first empty levels, in eV": {"HSE06": [0.04, -0.12]}}, "phases": {"wurtzite": {"search": "PET-MAD relaxed 17 starts, of which 16 kept this phase, and r²SCAN+rVV10 refined 1.", "r²SCAN+rVV10": {"a_A": 3.417, "c_A": 5.134, "c_over_a": 1.502, "mean_u": 0.3986, "least_and_most_buckling_of_a_column_A": [0.18, 0.71], "volume_per_cation_site_A3": 25.95, "by_element": {"Al": {"coordination": 3.9, "bond_A": 1.938, "bader_charge_e": 2.48}, "Gd": {"coordination": 4.1, "bond_A": 2.279, "bader_charge_e": 1.87}, "N": {"coordination": 3.3, "bond_A": 1.983, "bader_charge_e": -2.27}}, "mean_stress_in_the_plane_GPa": 4.9}, "r²SCAN": {"a_A": 3.423, "c_A": 5.146}, "PBEsol": {"a_A": 3.421, "c_A": 5.11}, "LDA": {"a_A": 3.393, "c_A": 5.066}, "gap_eV": {"r²SCAN+rVV10": 2.77, "r²SCAN": 2.8, "PBEsol": 2.36, "LDA": 2.32, "HSE06": 3.52}}, "layered hexagonal (held flat)": {"r²SCAN+rVV10": {"a_A": 3.417, "c_A": 4.893, "c_over_a": 1.432, "mean_u": 0.5, "least_and_most_buckling_of_a_column_A": [0.0, 0.0], "volume_per_cation_site_A3": 24.73, "by_element": {"Al": {"coordination": 3.6, "bond_A": 1.89, "bader_charge_e": 2.48}, "Gd": {"coordination": 4.3, "bond_A": 2.249, "bader_charge_e": 1.85}, "N": {"coordination": 3.0, "bond_A": 1.929, "bader_charge_e": -2.27}}, "mean_stress_in_the_plane_GPa": -9.6}, "r²SCAN": {"a_A": 3.423, "c_A": 4.934}, "PBEsol": {"a_A": 3.421, "c_A": 4.823}, "LDA": {"a_A": 3.393, "c_A": 4.769}, "gap_eV": {"r²SCAN+rVV10": 1.7, "r²SCAN": 1.78, "PBEsol": 1.27, "LDA": 1.16, "HSE06": 2.43}, "last_filled_and_first_empty_levels'_shifts_from_the_wurtzite_phase_eV": {"HSE06": [0.68, -0.41]}}}, "r²SCAN+rVV10_structure_of_the_wurtzite_phase": {"cell_A": [[10.25, 0.0, 0.0], [0.0, 11.836, 0.0], [0.0, 0.0, 10.267]], "fractional_positions": {"Al": "0.9985 0.0182 0.9986; 0.1658 0.2404 0.0009; 0.9954 0.1557 0.2492; 0.9915 0.0142 0.5051; 0.1403 0.2576 0.5028; 0.9910 0.1729 0.7520; 0.1578 0.4108 0.7519; 0.9882 0.6773 0.2672; 0.1487 0.9305 0.2622; 0.9838 0.4945 0.5173; 0.9884 0.6726 0.7432; 0.1537 0.9241 0.7545; 0.3291 0.1684 0.2691; 0.5114 0.4043 0.2665; 0.5189 0.2472 0.4875; 0.3416 0.4931 0.0105; 0.5055 0.7423 0.9961; 0.5221 0.9203 0.2647; 0.5236 0.7506 0.5099; 0.5141 0.9052 0.7436; 0.8302 0.2436 0.9914; 0.6775 0.1549 0.2673; 0.6819 0.9952 0.5050; 0.8332 0.2476 0.5097; 0.6774 0.1615 0.7387; 0.8278 0.4106 0.7457; 0.6529 0.4947 0.9953; 0.8424 0.9231 0.2667; 0.6830 0.5020 0.5117; 0.8274 0.7502 0.5126; 0.6759 0.6669 0.7485; 0.8439 0.9270 0.7410", "Gd": "0.1545 0.4078 0.2312; 0.9888 0.4940 0.9724; 0.1492 0.7593 0.0028; 0.1508 0.7608 0.4928; 0.3386 0.9935 0.0038; 0.5069 0.2560 0.0151; 0.3432 0.9988 0.4836; 0.3255 0.1647 0.7288; 0.5096 0.4127 0.7340; 0.3431 0.6771 0.2383; 0.3289 0.4895 0.4822; 0.3362 0.6728 0.7480; 0.6737 0.0008 0.9944; 0.8304 0.4063 0.2504; 0.8228 0.7628 0.9880; 0.6750 0.6657 0.2474", "N": "0.9953 0.0029 0.1914; 0.1631 0.2174 0.1890; 0.9881 0.1705 0.4398; 0.1256 0.4108 0.4495; 0.0009 0.0138 0.6901; 0.1323 0.2611 0.6885; 0.9987 0.1773 0.9408; 0.1870 0.4021 0.9573; 0.9870 0.5335 0.1893; 0.1453 0.7683 0.2357; 0.9688 0.6522 0.4560; 0.1393 0.9443 0.4410; 0.9945 0.4985 0.7118; 0.1406 0.7648 0.7178; 0.9873 0.6697 0.9213; 0.1448 0.9403 0.9379; 0.3428 0.0019 0.2383; 0.5063 0.2387 0.2407; 0.3227 0.1981 0.4565; 0.5349 0.4094 0.4546; 0.3348 0.9692 0.7102; 0.5251 0.2300 0.6735; 0.3231 0.1736 0.9471; 0.4936 0.4319 0.9482; 0.3549 0.4794 0.2120; 0.5150 0.7809 0.1768; 0.3577 0.6835 0.4676; 0.5389 0.9029 0.4469; 0.3074 0.4873 0.6980; 0.5323 0.7528 0.6904; 0.3425 0.6558 0.9838; 0.5099 0.8869 0.9233; 0.6774 0.0004 0.2203; 0.8321 0.2213 0.1810; 0.6807 0.1594 0.4514; 0.8308 0.4103 0.4725; 0.6756 0.9981 0.6947; 0.8332 0.2480 0.6940; 0.6807 0.1744 0.9216; 0.7989 0.3999 0.9373; 0.6463 0.4811 0.1810; 0.8527 0.7721 0.2095; 0.6747 0.6626 0.4646; 0.8421 0.9178 0.4568; 0.6939 0.5135 0.6932; 0.8324 0.7583 0.7015; 0.6482 0.6496 0.9392; 0.8602 0.9397 0.9225"}}, "run_times": ["one phase's search with PET-MAD, and its r²SCAN+rVV10 relaxations in our DFT code (96 atoms): 196 s on 4 vCPUs (AMD EPYC).", "one phase's search with PET-MAD, and its r²SCAN+rVV10 relaxations in our DFT code (96 atoms): 197 s on 8 vCPUs (AMD EPYC).", "one phase's r²SCAN+rVV10 relaxations in our DFT code as a clamped film, with starts and steps from PET-MAD (96 atoms): 156 s on 8 vCPUs (AMD EPYC).", "one route's r²SCAN+rVV10 relaxations and elastic bands in our DFT code, with starts and steps from PET-MAD (96 atoms): 2,412 s on 8 vCPUs (Intel Xeon).", "r²SCAN+rVV10 single points in our DFT code, with a search for lower electronic states and Bader charges (96 atoms): 619 s on 8 vCPUs (Intel Xeon).", "the phases, bands and saddle relaxed again in r²SCAN, in our DFT code, with steps from PET-MAD (96 atoms): 821 s on 8 vCPUs (Intel Xeon).", "r²SCAN single points in our DFT code, with a search for lower electronic states (96 atoms): 215 s on 8 vCPUs (Intel Xeon).", "the phases, bands and saddle relaxed again in PBEsol, in our DFT code, with steps from PET-MAD (96 atoms): 453 s on 8 vCPUs (AMD EPYC).", "PBEsol single points in our DFT code, with a search for lower electronic states (96 atoms): 166 s on 8 vCPUs (Intel Xeon).", "the phases, bands and saddle relaxed again in LDA, in our DFT code, with steps from PET-MAD (96 atoms): 730 s on 8 vCPUs (Intel Xeon).", "LDA single points in our DFT code, with a search for lower electronic states (96 atoms): 199 s on 8 vCPUs (Intel Xeon).", "HSE06 single points in our DFT code, with a search for lower electronic states (96 atoms): 1,205 s on 16 vCPUs (Intel Xeon)."]}